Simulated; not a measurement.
{"formula": "La5PtAu2", "space_group": "Pbam", "property": "electric field gradients and quadrupole couplings", "method": {"name": "r²SCAN", "program": "dft", "known_error": "These runs use's own PAW data, which differ from the ground state's."}, "notes": ["The gradients are for atoms at rest. Vzz is the tensor's principal value of largest size. A coupling is the size of eQVzz/h, for the isotope's tabulated quadrupole moment Q (Stone, IAEA, INDC(NDS)-0833, 2021). A site's number counts its element's sites in the structure's order.", "Spin–orbit coupling is left out, which can move the gradients at and beside Pt and Au. In our tests it moved some heavy elements' by next to nothing, and Bi's in Bi₂Se₃ by over half.", "At La1, La2, La3 and Pt, a coarser mesh of k-points may change the gradient by up to a quarter, or by 0.04 × 10²¹ V/m² where it is small.", "We haven't compared a gradient at Pt with measurement, so the known error doesn't cover it."], "structure": {"cell": {"a": 8.422, "b": 12.016, "c": 4.71}, "sites": [["La", "2a", 0, 0, 0], ["La", "4g", 0.1521, 0.2902, 0], ["La", "4h", 0.1846, 0.581, 0.5], ["Pt", "2c", 0, 0.5, 0], ["Au", "4h", 0.0723, 0.8307, 0.5]], "relaxed_in": "r²SCAN", "starting_structure": "a calculated one from the Alexandria database"}, "values": {"sites": {"La1": {"Vzz_1e21_V_per_m2": 15.0, "asymmetry": 0.55, "isotope": "139La", "quadrupole_coupling_size_MHz": 74.9, "highest_NQR_line_MHz": 15.5}, "La2": {"Vzz_1e21_V_per_m2": 11.5, "asymmetry": 0.04, "isotope": "139La", "quadrupole_coupling_size_MHz": 57.1, "highest_NQR_line_MHz": 12.2}, "La3": {"Vzz_1e21_V_per_m2": -3.43, "asymmetry": 0.65, "isotope": "139La", "quadrupole_coupling_size_MHz": 17.1, "highest_NQR_line_MHz": 3.49}, "Pt": {"Vzz_1e21_V_per_m2": 31.3, "asymmetry": 0.27}, "Au": {"Vzz_1e21_V_per_m2": 12.6, "asymmetry": 0.52, "Vzz_axis": "at 13° to its shortest bond (to La)", "isotope": "197Au", "quadrupole_coupling_size_MHz": 167, "highest_NQR_line_MHz": 87.1}}}, "ground_state": {"method": "r²SCAN", "program": "dft", "energy_above_hull_meV_per_atom": 43, "magnetic_order": "none"}, "notes_on_the_results": {"notes": ["By Löwdin's projections in the DFT code, Au's d orbitals hold 9.56 electrons, and dxy + dx²−y² − (dxz + dyz)/2 − dz² is 0.00, with z along the axis of Vzz. These counts move charge from anions to cations, so they compare only between sites with like neighbours, and to about 0.03 electron. A positive imbalance makes Vzz more positive, but uneven p orbitals, which aren't counted, often outweigh it.", "The gradient at Pt is what is left of large parts that cancel.", "The gradient at Au is less sure than the known error says. Those of linear gold(I) were 11 to 38% too small, and those of square-planar gold(III) up to 1.9 mm/s off, most of all where the measured one is near zero.", "The remaining notes are on the crystal's structure and ground state.", "Started from a learned potential's guess instead, DFT relaxes the crystal into another form, with space group Pbam and 30.41 Å³ per atom, which is 5 meV per atom lower, and which the energy above the hull doesn't count."]}, "run_times": {"this_property": ["r²SCAN single point with electric field gradients (16 atoms, 396 k-points): 2.0 min on 4 vCPUs (Intel Xeon).", "r²SCAN single point with electric field gradients on a coarser k-mesh as a check (16 atoms, 180 k-points): 86 s on 4 vCPUs (Intel Xeon).", "r²SCAN single point (16 atoms, 180 k-points): 18 s on 16 vCPUs (AMD EPYC).", "Together these used 19 vCPU-minutes."]}}